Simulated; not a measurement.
{"material": "amorphous SiO₂/largely crystalline HfO₂ with an oxide layer of 50% Al and 50% Lu", "family": "dipole layers between amorphous silica and largely crystalline hafnia", "design": {"dopant": "Al", "codopant": "Lu", "share": 50}, "added_cations_1e14_per_cm2": {"Al": 3.63, "Lu": 3.63}, "method": "Learned potentials made this structure. NEP89 quenched the two films, and PET-MAD relaxed them, and then, with every mass set to 25 u, melted the middle of the stack at 5000 K, held it at 3200 K for 4.5 ps, cooled it to 1400 K in 9 ps and then to 100 K, and relaxed it. r²SCAN at 500 eV (PAW, Γ point, dipole correction) then relaxed it for up to 12 steps, towards 0.12 eV/Å. Atoms tagged 0 stayed where the potentials put them, and those tagged 2 moved as one body. The undoped stacks' and crystalline oxides' values were calculated beforehand in the DFT code, with the same PAW files. A threshold shift is the vacuum step of a blank, which is the same stack with a layer of HfO₂, less this stack's.", "check_against_measurements": "This method missed its check: for six elements, differences between mean shifts were 0.32 V off, where 0.25 was allowed and predicting no change gives 0.44. That supports a large change's direction, and not its size. The other quantities are unchecked. Measured with Al alone, in other stacks: +40 mV for each 10¹⁴/cm² (Suarez-Segovia et al., IEEE Electron Device Letters), and +0.12 V for 0.56 nm of its oxide (Zheng et al., IEEE Transactions on Electron Devices, 2022). No measured shift was compared for Lu.", "limits": "There is no silicon channel, gate metal or fixed charge, and the layer was put at the interface by hand. The potentials have no explicit long-range electrostatics. PET-MAD's energies favour large dipoles more than r²SCAN's do, so it probably exaggerates differences between layers. The slab's free faces can set its gap. The melt's height is fixed by an assumed volume for each oxide, which the added thickness mostly repeats.", "note": "This is one small glass. Its step scatters from glass to glass by 0.6 to 1.2 V, depending on the layer, so only the mean of many is a prediction. A state's shares are as the DFT code divides it among the atoms, and another division would give other shares.", "zero_of_the_shifts": "The blank only adds HfO₂ to HfO₂, which should shift nothing, yet its vacuum step lies 0.26 ± 0.05 V from that of the stack with no layer, for an unknown cause. So the zero of these shifts is unsure by about that much, and those from the blank were mostly more negative than the measured ones. This layer's mean shift is negative from the blank and positive from the stack with no layer, so the calculation doesn't show which way it moves a threshold.", "threshold_shift_of_all_cells_V": {"mean": -0.135, "standard_error": 0.084, "cells": 128, "mean_from_the_stack_with_no_layer": 0.13}, "r2SCAN": {"vacuum_step_hafnia_less_silica_eV": -1.074, "slab_gap_eV": 4.597, "highest_filled_state_shares": {"O": 0.93, "Si": 0.02, "Hf": 0.01, "Al": 0.0, "Lu": 0.03}, "lowest_empty_state_shares": {"O": 0.39, "Si": 0.0, "Hf": 0.61, "Al": 0.0, "Lu": 0.0}, "threshold_shift_V": -0.703, "largest_force_left_eV_per_angstrom": 0.121, "dopants": {"Al": {"effective_coordination_number": 4.25, "oxygen_bond_angstrom": 1.792, "share_of_its_oxygens_on_Si": 0.41, "share_of_its_oxygens_on_Hf": 0.59}, "Lu": {"effective_coordination_number": 4.63, "oxygen_bond_angstrom": 2.179, "share_of_its_oxygens_on_Si": 0.71, "share_of_its_oxygens_on_Hf": 0.35}}, "Si_O_Si_bridges": 37, "oxygens_on_one_Si": 22, "O_O_bonds": 0}, "structure_from_the_learned_potentials": {"cell_angstrom": [10.5, 10.5, 29.0], "elements": "O O Si O Si Si Si O O O O Si O O O O O O O Si O Si O Si O Si Si O O Si O Si O O O O O Si O O Si O Si Si O O Si O O O O Si Si O O O Si O Si O O O O O O O O Si O Si Si O O O O O Hf O O Hf Hf Hf O O Hf O O O O O Hf O O Hf Hf Hf Hf O O O O O Hf O Hf O O O Hf O O O O O O O Hf Hf Hf Hf Hf O Hf Hf O O O O O O Hf O O Hf O O O Hf O O Hf O O O O O O Al O O Lu Al O O O Lu Lu Al O O Lu O Al O", "tags": "10101110010010010110101010010010010000111011101000000100111001110110001011212111111121122221121212111121122121122222111111212111111121111221111111111111111111111111", "positions_angstrom": [[3.608, 1.428, 9.98], [4.858, 1.587, 7.547], [4.941, 6.768, 9.46], [4.294, 5.002, 6.625], [3.178, 1.094, 17.715], [2.143, 0.833, 10.784], [3.294, 7.272, 14.022], [9.667, 4.363, 6.03], [8.791, 8.791, 8.173], [1.994, 2.174, 17.394], [9.619, 6.216, 7.693], [8.195, 3.984, 6.65], [4.167, 5.742, 10.427], [8.882, 0.385, 5.078], [7.023, 5.058, 6.294], [8.776, 2.546, 10.507], [2.601, 3.229, 5.814], [1.964, 6.072, 11.746], [6.251, 2.73, 9.701], [2.325, 1.642, 5.915], [2.435, 0.989, 12.348], [7.65, 1.052, 5.924], [0.859, 1.736, 10.395], [9.894, 7.629, 8.429], [5.902, 9.261, 12.823], [5.708, 5.776, 6.882], [1.197, 8.036, 6.154], [8.601, 6.46, 12.305], [0.794, 8.129, 7.751], [0.125, 5.529, 6.599], [5.643, 7.842, 10.444], [8.999, 10.402, 8.179], [2.305, 1.253, 7.518], [2.058, 9.861, 10.233], [0.942, 1.291, 5.172], [7.701, 0.554, 7.476], [5.988, 5.991, 8.47], [3.509, 1.893, 8.424], [6.101, 10.418, 10.436], [7.966, 8.757, 11.299], [3.464, 5.432, 11.871], [0.524, 9.231, 5.301], [6.37, 9.062, 11.218], [9.936, 9.187, 16.21], [9.672, 0.828, 12.293], [8.339, 3.732, 8.247], [8.479, 4.804, 12.024], [3.242, 3.494, 8.434], [4.696, 9.592, 6.99], [5.389, 7.23, 6.22], [7.774, 2.646, 5.871], [4.857, 0.524, 6.289], [4.173, 8.086, 6.898], [7.69, 4.783, 10.604], [3.883, 7.493, 8.392], [3.593, 0.827, 5.306], [7.694, 3.426, 9.705], [4.264, 7.836, 15.208], [9.181, 7.744, 11.483], [1.544, 5.079, 7.259], [6.196, 0.616, 5.391], [1.229, 4.836, 17.219], [1.847, 2.916, 14.676], [10.006, 7.459, 10.06], [0.556, 6.672, 5.533], [9.324, 0.231, 9.703], [3.435, 3.883, 12.257], [10.387, 0.167, 5.658], [2.803, 8.039, 6.037], [2.924, 4.26, 7.029], [9.798, 1.347, 10.797], [10.269, 0.291, 7.269], [5.025, 2.774, 20.653], [8.499, 0.946, 21.1], [6.089, 4.519, 22.098], [2.036, 6.407, 14.658], [1.814, 6.266, 23.075], [5.021, 6.269, 20.66], [2.925, 4.433, 19.347], [1.582, 6.051, 19.138], [8.065, 4.385, 15.198], [6.099, 1.541, 16.066], [7.112, 6.334, 15.464], [8.478, 8.014, 21.096], [9.499, 1.017, 22.852], [9.944, 9.48, 17.883], [0.458, 4.428, 19.94], [6.087, 1.019, 22.105], [8.285, 2.767, 23.199], [3.144, 8.017, 23.036], [6.977, 6.272, 21.48], [0.137, 10.428, 15.482], [10.014, 4.379, 12.154], [1.814, 9.763, 23.078], [4.092, 8.009, 21.189], [6.977, 2.768, 21.48], [1.479, 2.792, 19.366], [8.283, 6.261, 23.195], [4.5, 1.116, 14.642], [10.02, 6.236, 18.558], [2.796, 8.471, 13.091], [0.663, 8.052, 19.793], [9.501, 4.518, 22.84], [3.049, 1.079, 19.364], [3.283, 2.326, 13.466], [3.14, 1.015, 23.026], [0.062, 2.759, 22.136], [7.631, 0.894, 17.327], [6.977, 9.769, 21.483], [8.481, 4.53, 21.135], [2.519, 6.31, 21.138], [8.282, 9.763, 23.206], [0.062, 6.265, 22.139], [0.061, 9.763, 22.148], [6.086, 8.019, 22.107], [0.774, 4.512, 23.912], [4.018, 4.531, 21.129], [4.107, 1.039, 21.232], [0.575, 3.271, 16.137], [9.047, 4.44, 19.128], [3.862, 8.144, 17.288], [7.772, 2.747, 19.538], [9.499, 8.017, 22.848], [9.176, 7.922, 19.185], [3.142, 4.519, 23.024], [5.058, 9.793, 20.671], [3.321, 8.27, 19.287], [2.532, 9.808, 21.194], [8.081, 4.61, 17.321], [2.102, 7.136, 17.357], [6.836, 6.191, 17.514], [7.707, 9.808, 19.345], [0.774, 1.017, 23.922], [8.898, 1.136, 19.037], [9.287, 2.677, 15.3], [7.572, 6.13, 19.482], [6.413, 3.362, 15.645], [1.813, 2.764, 23.073], [0.773, 8.012, 23.92], [7.786, 7.898, 17.672], [1.647, 9.7, 19.338], [5.742, 9.337, 16.727], [0.438, 0.868, 19.618], [2.51, 2.701, 21.212], [10.232, 5.1, 15.195], [7.004, 0.632, 14.407], [4.201, 6.251, 13.092], [0.968, 6.317, 16.16], [8.33, 9.331, 15.717], [5.145, 1.69, 12.261], [9.17, 0.804, 14.296], [5.445, 1.503, 10.582], [2.703, 10.046, 17.436], [10.428, 8.089, 12.454], [4.624, 1.573, 17.352], [6.47, 8.303, 14.913], [1.74, 8.207, 11.385], [7.337, 9.62, 17.486], [4.955, 6.58, 17.698], [7.628, 4.258, 13.267], [0.349, 5.925, 13.25], [10.42, 7.707, 15.883], [5.607, 0.471, 13.383], [10.046, 2.775, 18.178]]}, "structure_after_r2SCAN": {"cell_angstrom": [10.5, 10.5, 29.0], "elements": "O O Si O Si Si Si O O O O Si O O O O O O O Si O Si O Si O Si Si O O Si O Si O O O O O Si O O Si O Si Si O O Si O O O O Si Si O O O Si O Si O O O O O O O O Si O Si Si O O O O O Hf O O Hf Hf Hf O O Hf O O O O O Hf O O Hf Hf Hf Hf O O O O O Hf O Hf O O O Hf O O O O O O O Hf Hf Hf Hf Hf O Hf Hf O O O O O O Hf O O Hf O O O Hf O O Hf O O O O O O Al O O Lu Al O O O Lu Lu Al O O Lu O Al O", "tags": "10101110010010010110101010010010010000111011101000000100111001110110001011212111111121122221121212111121122121122222111111212111111121111221111111111111111111111111", "positions_angstrom": [[3.688, 1.427, 9.973], [4.858, 1.587, 7.547], [4.94, 6.755, 9.443], [4.294, 5.002, 6.625], [3.568, 0.91, 17.666], [2.285, 0.801, 10.821], [3.502, 7.128, 14.018], [9.667, 4.363, 6.03], [8.791, 8.791, 8.173], [2.386, 1.986, 17.353], [9.619, 6.216, 7.693], [8.195, 3.984, 6.65], [4.149, 5.7, 10.351], [8.882, 0.385, 5.078], [7.023, 5.058, 6.294], [9.035, 2.685, 10.539], [2.601, 3.229, 5.814], [2.046, 6.022, 11.807], [6.438, 2.677, 9.756], [2.325, 1.642, 5.915], [2.617, 0.984, 12.369], [7.65, 1.052, 5.924], [1.019, 1.689, 10.356], [9.894, 7.629, 8.429], [6.006, 9.207, 12.724], [5.708, 5.776, 6.882], [1.197, 8.036, 6.154], [8.13, 6.717, 12.249], [0.794, 8.129, 7.751], [0.125, 5.529, 6.599], [5.693, 7.774, 10.433], [8.999, 10.402, 8.179], [2.305, 1.253, 7.518], [2.211, 9.802, 10.334], [0.942, 1.291, 5.172], [7.701, 0.554, 7.476], [5.988, 5.991, 8.47], [3.509, 1.893, 8.424], [6.019, 10.342, 10.284], [8.035, 8.926, 11.1], [3.551, 5.388, 11.835], [0.524, 9.231, 5.301], [6.41, 9.047, 11.11], [10.337, 8.932, 16.041], [9.866, 0.782, 12.219], [8.339, 3.732, 8.247], [8.398, 5.067, 12.086], [3.242, 3.494, 8.434], [4.696, 9.592, 6.99], [5.389, 7.23, 6.22], [7.774, 2.646, 5.871], [4.857, 0.524, 6.289], [4.173, 8.086, 6.898], [7.741, 4.823, 10.62], [3.883, 7.493, 8.392], [3.593, 0.827, 5.306], [7.838, 3.451, 9.763], [4.556, 7.741, 15.104], [9.091, 7.776, 11.451], [1.544, 5.079, 7.259], [6.196, 0.616, 5.391], [1.667, 4.615, 17.236], [2.206, 2.768, 14.705], [9.989, 7.442, 10.067], [0.556, 6.672, 5.533], [9.348, 0.325, 9.666], [3.621, 3.845, 12.245], [10.387, 0.167, 5.658], [2.803, 8.039, 6.037], [2.924, 4.26, 7.029], [9.944, 1.38, 10.75], [10.269, 0.291, 7.269], [5.442, 2.579, 20.586], [8.905, 0.758, 21.028], [6.505, 4.326, 22.026], [2.451, 6.09, 14.734], [2.23, 6.072, 23.003], [5.444, 6.073, 20.583], [3.337, 4.237, 19.299], [1.988, 5.859, 19.104], [8.41, 4.186, 15.147], [6.458, 1.322, 16.031], [7.46, 6.176, 15.418], [8.888, 7.831, 21.027], [9.915, 0.824, 22.781], [10.388, 9.152, 17.705], [0.848, 4.255, 19.887], [6.504, 0.826, 22.034], [8.701, 2.574, 23.128], [3.56, 7.824, 22.965], [7.393, 6.078, 21.408], [0.51, 10.192, 15.32], [9.982, 4.958, 12.246], [2.23, 9.57, 23.007], [4.512, 7.818, 21.124], [7.394, 2.575, 21.409], [1.897, 2.629, 19.309], [8.699, 6.068, 23.124], [4.817, 1.03, 14.631], [10.438, 6.056, 18.427], [2.655, 8.247, 13.234], [1.058, 7.862, 19.764], [9.917, 4.324, 22.768], [3.439, 0.882, 19.313], [3.594, 2.267, 13.447], [3.556, 0.822, 22.954], [0.479, 2.566, 22.065], [8.072, 0.672, 17.204], [7.394, 9.576, 21.412], [8.89, 4.336, 21.064], [2.946, 6.125, 21.074], [8.699, 9.57, 23.134], [0.478, 6.072, 22.068], [0.478, 9.57, 22.076], [6.503, 7.826, 22.035], [1.19, 4.319, 23.841], [4.444, 4.335, 21.072], [4.525, 0.842, 21.167], [0.916, 3.1, 16.122], [9.438, 4.271, 19.051], [4.252, 7.988, 17.208], [8.165, 2.561, 19.46], [9.916, 7.824, 22.777], [9.588, 7.727, 19.104], [3.558, 4.326, 22.953], [5.487, 9.603, 20.594], [3.752, 8.098, 19.217], [2.957, 9.609, 21.131], [8.445, 4.439, 17.254], [2.448, 7.0, 17.344], [7.203, 6.018, 17.445], [8.156, 9.617, 19.236], [1.19, 0.824, 23.85], [9.287, 0.954, 18.958], [9.643, 2.501, 15.198], [7.998, 5.947, 19.412], [6.802, 3.14, 15.65], [2.229, 2.571, 23.001], [1.189, 7.818, 23.848], [8.19, 7.69, 17.599], [2.059, 9.493, 19.276], [6.145, 9.142, 16.629], [0.812, 0.635, 19.511], [2.928, 2.509, 21.146], [10.57, 4.911, 15.276], [7.305, 0.418, 14.327], [4.395, 6.265, 12.945], [1.36, 6.085, 16.217], [8.715, 9.079, 15.59], [5.38, 1.617, 12.236], [9.475, 0.607, 14.241], [5.538, 1.463, 10.531], [3.101, 9.869, 17.366], [10.32, 8.062, 12.47], [5.037, 1.375, 17.364], [6.786, 8.101, 14.746], [1.7, 8.14, 11.417], [7.773, 9.397, 17.347], [5.323, 6.421, 17.604], [7.702, 4.266, 13.284], [0.574, 6.155, 13.514], [10.849, 7.463, 15.603], [5.869, 0.39, 13.346], [10.438, 2.603, 18.114]]}, "run_times": ["melt and quench of 2 cells with the learned potential PET-MAD, 64 runs (164 atoms): 1,995 to 9,779 s each on 4 vCPUs (AMD EPYC, Intel Xeon).", "r²SCAN relaxation, 128 runs (164 atoms): 112 to 1,323 s each on 16 vCPUs (AMD EPYC, Intel Xeon).", "HSE06 single point, 4 runs (164 atoms): 465 to 847 s each on 16 vCPUs (AMD EPYC, Intel Xeon)."]}